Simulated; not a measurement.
{"material": "HfO2 with Y on 12.5% of the cation sites and compensating vacancies on 3.12% of the O sites, as a (111) film at 0% biaxial strain", "series": ["HfO2 with 2n Y on cation sites and n anion vacancies, in a cell of 32 formula units, as a (111) film at 0% strain: the number n changes", "Fluorite oxides with 4 Y on cation sites and 2 anion vacancies, in a cell of 32 formula units, as a (111) film at 0% strain: the host changes", "HfO2 with 4 X on cation sites and 2 anion vacancies, in a cell of 32 formula units, as a (111) film at 0% strain: the element X changes", "HfO2 with 4 Y on cation sites and 2 anion vacancies, in a cell of 32 formula units, as a (111) film: the strain changes"], "method": "Plane-wave PAW DFT in our DFT code, with static nuclei, in a neutral periodic cell of 32 formula units, Hf28Y4O62. Structures were searched with the learned potential PET-MAD, which also proposed the steps, and relaxed on r²SCAN+rVV10's forces at the k-point (¼, ¼, ¼). Values in r²SCAN, PBEsol and LDA are each relaxed again in that functional, on its own lattice, and HSE06's are single points on the r²SCAN+rVV10 structures. Energies, gaps and charges are taken on four k-points that include Γ, after a search for lower electronic states, which also tries spin in the main method, and in the others if the gap is narrow. A gap is between the last filled and the first empty level there, a defect's included. The smooth cutoff is centred at 570 eV, or 510 eV in HSE06. The film is a bulk cell with no surfaces, whose plane is held at this strain from the same composition's stress-free polar phase (positive is tensile). It can stretch and shear out of that plane. The polar phase's long axis is a, its polar and spacer layers alternate along b, and its polar axis is c. Space groups are those of the pure oxides. Each phase was tested for a plateau by relaxing its atoms further, towards 0.001 eV/Å, and then its cell if they moved, and any fall of over 0.5 meV per formula unit was kept. The cations are in one fixed quasi-random arrangement. Coordinations are Hoppe's effective ones, with their weighted bond lengths. PET-MAD tried each compensating vacancy or guest anion on each site in turn, separately in each stress-free phase. With several such vacancies that reaches only a few of their arrangements, so a phase's lowest one may lie several to tens of meV per formula unit under the one that is given. The search for the tetragonal phase leans against forms in which Hf and Zr lose their eighth bond, and of two searches for a sevenfold phase, one that keeps it whole is preferred to one that half collapses. Each rival phase is clamped to the same plane, in the lowest of the orientations that fit it best. The polar phase has the film's named orientation, and is listed again in its own lowest one, which is the fair match for its rivals. Lattices are in the first one's axes. The orientations that are tried follow the pure phase's shape and symmetry, so with dopants or vacancies an untried one can lie lower. Only a second search, over more orientations, found the monoclinic phase. The first search's cell relaxed to a structure nearer to the tetragonal phase, and ended 58.4 meV per formula unit lower in r²SCAN+rVV10. The other methods keep the main one's orientations, which needn't be their lowest, as the functionals differ in how far they favour a denser one. A phase that wasn't found may last in an orientation that fits less well. Two cells' levels are lined up by the mean electrostatic potential at their O atoms. There is no vibrational, surface or interface energy.", "known_errors": ["The checks against measurements give mean differences, for r²SCAN+rVV10 unless another method is named. Our marks were set beforehand. A value's is in brackets, and changes between compositions or stresses have to be within 50% of their size, with 80% going the right way.", "The polar phase's lattice constants, against measured ones of HfO2 with Ce, Y or Zr and of ZrO2: 0.6% off on 16 values (mark 1%). This met our marks.", "The HSE06 gap, against a film of Hf0.5Zr0.5O2: 6% too high on 1 value (mark 10%). This met our marks.", "The tetragonal phase's energy over the monoclinic's at 0 K, against the heats of that change in hot HfO2 and ZrO2: 28% too high on 2 values (mark 30%); the change is 98% off. This missed our marks.", "Whether the dopants with which one lab found a high remanent polarisation (Y, La, Sr, Ba, Nd, Sm and Er) favour polar over monoclinic HfO2, at 6.25%, more than those with a low one (Al, Ga, In, Mg, Co and Ni): 42 of 42 pairs go the right way. This met our marks. The order within either group wasn't tested.", "Which way HfO2's phases move with more Y, Sr, Ba, Mg or Ce, against experiment: 5 of 6 go the right way. This met our marks. The wrong one is Mg's.", "Other dopants weren't checked, nor the effects of vacancies or strain.", "VASP's r²SCAN+rVV10 differs by 6% on 23 energies (of 36 meV per formula unit on average).", "In undoped crystals, on 33 energies (of 47 meV per formula unit on average), the differences from the RPA are 6% for r²SCAN+rVV10, 33% for r²SCAN, 13% for PBEsol, 35% for LDA and 50% for HSE06.", "A doped cell's stress-free phases are searched twice, the second time harder. So a lower form may remain.", "Another quasi-random arrangement of the dopants changed 84 energies between phases by 24% on average, and 28 meV per formula unit at most."], "doubts": ["Some of these results are doubtful; see the notes after them."], "energy_over_the_polar_phase_meV_per_formula_unit": {"monoclinic (P2₁/c)": {"r²SCAN+rVV10": 86.9, "r²SCAN": 83.4, "PBEsol": 79.4, "LDA": 86.0, "HSE06": 97.6, "methods_agree_on_the_sign": "yes"}, "antipolar orthorhombic (Pbca)": {"r²SCAN+rVV10": -6.1, "r²SCAN": -4.6, "PBEsol": -4.0, "LDA": -3.7, "HSE06": -1.4, "methods_agree_on_the_sign": "too close to tell"}, "tetragonal (P4₂/nmc)": {"r²SCAN+rVV10": -6.2, "r²SCAN": 0.2, "PBEsol": -6.0, "LDA": -18.5, "HSE06": -4.6, "methods_agree_on_the_sign": "too close to tell"}, "best-oriented polar": {"r²SCAN+rVV10": 0.0, "r²SCAN": 0.0, "PBEsol": 0.0, "LDA": 0.0, "HSE06": 0.0, "methods_agree_on_the_sign": "too close to tell"}}, "lowest_of_these": {"r²SCAN+rVV10": "tetragonal or antipolar (within 2 meV)", "r²SCAN": "antipolar", "PBEsol": "tetragonal or antipolar (within 2 meV)", "LDA": "tetragonal", "HSE06": "tetragonal"}, "changes": {"from": "HfO2 with Y on 12.5% of the cation sites and compensating vacancies on 3.12% of the O sites, stress-free", "the monoclinic (P2₁/c) phase's energy over that of the polar phase in the film's named orientation, in meV per formula unit": {"r²SCAN+rVV10": 106.6, "r²SCAN": 118.6, "PBEsol": 113.1, "LDA": 107.2, "HSE06": 141.2, "methods_agree_on_the_sign": "yes"}, "the antipolar orthorhombic (Pbca) phase's energy over that of the polar phase in the film's named orientation, in meV per formula unit": {"r²SCAN+rVV10": -1.1, "r²SCAN": -1.5, "PBEsol": -1.0, "LDA": -0.7, "HSE06": 0.1, "methods_agree_on_the_sign": "too close to tell"}, "the tetragonal (P4₂/nmc) phase's energy over that of the polar phase in the film's named orientation, in meV per formula unit": {"r²SCAN+rVV10": 3.7, "r²SCAN": 3.9, "PBEsol": 3.3, "LDA": 3.2, "HSE06": 2.9, "methods_agree_on_the_sign": "yes", "note": "In the other case the tetragonal cell has lost many of its eighth bonds."}, "the polar phase's gap, in eV": {"r²SCAN+rVV10": 0.01, "r²SCAN": 0.0, "PBEsol": 0.0, "LDA": 0.01, "HSE06": 0.01, "methods_agree_on_the_sign": "too close to tell"}, "the polar phase's last filled and first empty levels, in eV": {"HSE06": [0.01, 0.02]}}, "phases": {"polar orthorhombic (Pca2₁)": {"search": "PET-MAD relaxed 17 starts, of which 17 kept this phase, and r²SCAN+rVV10 refined 1.", "r²SCAN+rVV10": {"a_b_c_A": [5.236, 5.066, 5.115], "angles_deg": [89.8, 90.0, 90.0], "volume_per_cation_site_A3": 33.92, "by_element": {"Y": {"coordination": 6.8, "bond_A": 2.286, "bader_charge_e": 2.25}, "Hf": {"coordination": 6.5, "bond_A": 2.125, "bader_charge_e": 2.72}, "O": {"coordination": 3.4, "bond_A": 2.138, "bader_charge_e": -1.38}}, "mean_anion_shifts_from_fluorite_A": {"tetragonal_along_a": 0.307, "polar_along_c": 0.239, "antipolar_along_c": 0.237}, "mean_stress_in_the_plane_GPa": 0.5, "rms_shift_from_the_pure_phase_A": 0.18}, "r²SCAN": {"a_b_c_A": [5.252, 5.078, 5.127], "angles_deg": [89.8, 90.1, 90.0]}, "PBEsol": {"a_b_c_A": [5.231, 5.064, 5.111], "angles_deg": [89.8, 90.0, 90.0]}, "LDA": {"a_b_c_A": [5.181, 5.023, 5.069], "angles_deg": [89.8, 90.0, 90.0]}, "gap_eV": {"r²SCAN+rVV10": 4.28, "r²SCAN": 4.33, "PBEsol": 3.83, "LDA": 3.83, "HSE06": 5.42}, "lowest_sites_found": [{"what": "anion vacancy", "bonded_sites": ["Hf", "Hf", "Y"], "nearest_dopant_A": 2.0, "nearest_vacancy_A": 5.8}, {"what": "anion vacancy", "bonded_sites": ["Hf", "Hf", "Hf"], "nearest_dopant_A": 3.4, "nearest_vacancy_A": 5.8}]}, "monoclinic (P2₁/c)": {"search": "PET-MAD relaxed 14 starts, of which 6 kept this phase, and r²SCAN+rVV10 refined 7.", "r²SCAN+rVV10": {"a_b_c_A": [5.099, 5.265, 4.962], "angles_deg": [89.3, 93.4, 89.3], "volume_per_cation_site_A3": 33.24, "by_element": {"Y": {"coordination": 6.6, "bond_A": 2.267, "bader_charge_e": 2.24}, "Hf": {"coordination": 6.5, "bond_A": 2.108, "bader_charge_e": 2.71}, "O": {"coordination": 3.3, "bond_A": 2.118, "bader_charge_e": -1.37}}, "mean_stress_in_the_plane_GPa": -8.1}, "r²SCAN": {"a_b_c_A": [5.124, 5.273, 4.976], "angles_deg": [89.3, 93.3, 89.3]}, "PBEsol": {"a_b_c_A": [5.097, 5.264, 4.956], "angles_deg": [89.3, 93.4, 89.3]}, "LDA": {"a_b_c_A": [5.041, 5.226, 4.914], "angles_deg": [89.2, 93.4, 89.3]}, "gap_eV": {"r²SCAN+rVV10": 4.36, "r²SCAN": 4.44, "PBEsol": 3.83, "LDA": 3.78, "HSE06": 5.47}, "last_filled_and_first_empty_levels'_shifts_from_the_polar_phase_eV": {"HSE06": [-0.11, -0.07]}, "lowest_sites_found": [{"what": "anion vacancy", "bonded_sites": ["Hf", "Hf", "Y"], "nearest_dopant_A": 2.0, "nearest_vacancy_A": 5.5}, {"what": "anion vacancy", "bonded_sites": ["Hf", "Hf", "Hf"], "nearest_dopant_A": 3.4, "nearest_vacancy_A": 5.5}]}, "antipolar orthorhombic (Pbca)": {"search": "PET-MAD relaxed 22 starts, of which 22 kept this phase, and r²SCAN+rVV10 refined 2.", "r²SCAN+rVV10": {"a_b_c_A": [5.223, 5.043, 5.115], "angles_deg": [90.1, 90.2, 90.4], "volume_per_cation_site_A3": 33.68, "by_element": {"Y": {"coordination": 6.7, "bond_A": 2.279, "bader_charge_e": 2.25}, "Hf": {"coordination": 6.6, "bond_A": 2.124, "bader_charge_e": 2.72}, "O": {"coordination": 3.4, "bond_A": 2.136, "bader_charge_e": -1.37}}, "mean_stress_in_the_plane_GPa": -0.8}, "r²SCAN": {"a_b_c_A": [5.236, 5.057, 5.129], "angles_deg": [90.1, 90.2, 90.4]}, "PBEsol": {"a_b_c_A": [5.219, 5.042, 5.111], "angles_deg": [90.1, 90.2, 90.4]}, "LDA": {"a_b_c_A": [5.173, 5.001, 5.067], "angles_deg": [90.1, 90.1, 90.3]}, "gap_eV": {"r²SCAN+rVV10": 4.36, "r²SCAN": 4.43, "PBEsol": 3.9, "LDA": 3.87, "HSE06": 5.5}, "last_filled_and_first_empty_levels'_shifts_from_the_polar_phase_eV": {"HSE06": [-0.07, 0.0]}, "lowest_sites_found": [{"what": "anion vacancy", "bonded_sites": ["Hf", "Hf", "Y"], "nearest_dopant_A": 2.0, "nearest_vacancy_A": 5.2}, {"what": "anion vacancy", "bonded_sites": ["Hf", "Hf", "Hf"], "nearest_dopant_A": 3.5, "nearest_vacancy_A": 5.2}]}, "tetragonal (P4₂/nmc)": {"search": "PET-MAD relaxed 27 starts, of which 27 kept this phase, and r²SCAN+rVV10 refined 4.", "r²SCAN+rVV10": {"a_b_c_A": [5.115, 5.119, 5.12], "angles_deg": [89.2, 91.3, 90.8], "volume_per_cation_site_A3": 33.5, "by_element": {"Y": {"coordination": 7.6, "bond_A": 2.33, "bader_charge_e": 2.26}, "Hf": {"coordination": 6.7, "bond_A": 2.139, "bader_charge_e": 2.73}, "O": {"coordination": 3.5, "bond_A": 2.157, "bader_charge_e": -1.38}}, "mean_stress_in_the_plane_GPa": 1.3, "rms_shift_from_the_pure_phase_A": 0.28, "share_of_Hf_and_Zr_with_eight_bonds_of_those_that_vacancies_allow": 0.57}, "r²SCAN": {"a_b_c_A": [5.129, 5.136, 5.132], "angles_deg": [89.1, 91.4, 90.7]}, "PBEsol": {"a_b_c_A": [5.11, 5.115, 5.117], "angles_deg": [89.2, 91.3, 90.8]}, "LDA": {"a_b_c_A": [5.065, 5.068, 5.074], "angles_deg": [89.3, 91.3, 90.8]}, "gap_eV": {"r²SCAN+rVV10": 4.86, "r²SCAN": 4.87, "PBEsol": 4.32, "LDA": 4.31, "HSE06": 6.04}, "last_filled_and_first_empty_levels'_shifts_from_the_polar_phase_eV": {"HSE06": [-0.02, 0.6]}, "lowest_sites_found": [{"what": "anion vacancy", "bonded_sites": ["Hf", "Hf", "Hf", "Hf"], "nearest_dopant_A": 4.1, "nearest_vacancy_A": 6.2}, {"what": "anion vacancy", "bonded_sites": ["Hf", "Hf", "Hf", "Hf"], "nearest_dopant_A": 4.1, "nearest_vacancy_A": 6.2}]}, "best-oriented polar": {"search": "PET-MAD relaxed 22 starts, of which 22 kept this phase, and r²SCAN+rVV10 refined 3.", "r²SCAN+rVV10": {"a_b_c_A": [5.236, 5.066, 5.115], "angles_deg": [89.8, 90.0, 90.0], "volume_per_cation_site_A3": 33.92, "by_element": {"Y": {"coordination": 6.8, "bond_A": 2.286, "bader_charge_e": 2.25}, "Hf": {"coordination": 6.5, "bond_A": 2.125, "bader_charge_e": 2.72}, "O": {"coordination": 3.4, "bond_A": 2.138, "bader_charge_e": -1.38}}, "mean_stress_in_the_plane_GPa": 0.5}, "r²SCAN": {"a_b_c_A": [5.252, 5.078, 5.127], "angles_deg": [89.8, 90.1, 90.0]}, "PBEsol": {"a_b_c_A": [5.231, 5.064, 5.111], "angles_deg": [89.8, 90.0, 90.0]}, "LDA": {"a_b_c_A": [5.181, 5.023, 5.069], "angles_deg": [89.8, 90.0, 90.0]}, "gap_eV": {"r²SCAN+rVV10": 4.28, "r²SCAN": 4.33, "PBEsol": 3.83, "LDA": 3.83, "HSE06": 5.42}, "last_filled_and_first_empty_levels'_shifts_from_the_polar_phase_eV": {"HSE06": [0.0, 0.0]}}, "non-polar orthorhombic (Pbcn)": {"not_found": "It wasn't found without stress, so it wasn't tried as a film."}}, "r²SCAN+rVV10_structure_of_the_polar_phase": {"cell_A": [[10.472, 0.018, 0.013], [-0.016, 10.132, 0.013], [-0.016, 0.018, 10.229]], "fractional_positions": {"Y": "0.0142 0.0033 0.9999; 0.2373 0.5179 0.2697; 0.5020 0.5118 0.5005; 0.4863 0.7451 0.7515", "Hf": "0.0165 0.0097 0.4938; 0.9848 0.2434 0.2455; 0.9815 0.2424 0.7510; 0.0200 0.5068 0.0029; 0.0079 0.5053 0.5060; 0.9827 0.7414 0.2486; 0.9798 0.7385 0.7497; 0.2353 0.0104 0.2495; 0.2359 0.0077 0.7399; 0.2595 0.2292 0.9815; 0.2648 0.2434 0.4991; 0.2320 0.5086 0.7514; 0.2653 0.7399 0.0005; 0.2405 0.7468 0.5162; 0.5189 0.0072 0.0010; 0.5232 0.0227 0.5181; 0.5034 0.2344 0.2550; 0.4881 0.2477 0.7573; 0.5174 0.5064 0.9928; 0.4909 0.7377 0.2318; 0.7391 0.0041 0.2503; 0.7393 0.0081 0.7524; 0.7678 0.2426 0.0011; 0.7711 0.2449 0.4969; 0.7309 0.5079 0.2492; 0.7332 0.5097 0.7469; 0.7689 0.7351 0.9938; 0.7614 0.7398 0.4962", "O": "0.1421 0.1488 0.1227; 0.1201 0.1509 0.3715; 0.1346 0.1410 0.6182; 0.1241 0.1452 0.8618; 0.0797 0.4027 0.1767; 0.1757 0.4144 0.4548; 0.0636 0.4092 0.6879; 0.1860 0.4055 0.9334; 0.1291 0.6534 0.1262; 0.1035 0.6465 0.3848; 0.1216 0.6402 0.6321; 0.1157 0.6390 0.8771; 0.0718 0.9091 0.1899; 0.1842 0.9138 0.4212; 0.0792 0.8957 0.6602; 0.1889 0.8955 0.9033; 0.3857 0.1380 0.1262; 0.3778 0.0934 0.3797; 0.3886 0.1267 0.6260; 0.3685 0.0964 0.8724; 0.3934 0.3555 0.3705; 0.3215 0.3484 0.6712; 0.4268 0.3382 0.9307; 0.3882 0.6017 0.1263; 0.3671 0.6742 0.3813; 0.3590 0.6139 0.6282; 0.3640 0.6014 0.8812; 0.3238 0.8512 0.1746; 0.3408 0.8749 0.6315; 0.4345 0.8392 0.9449; 0.6411 0.1385 0.1274; 0.6234 0.1420 0.3800; 0.6376 0.1521 0.6251; 0.6159 0.1435 0.8777; 0.5620 0.4020 0.1670; 0.6723 0.3959 0.4137; 0.5680 0.4106 0.6871; 0.6816 0.4036 0.9245; 0.6334 0.6396 0.1192; 0.6156 0.6474 0.3635; 0.6362 0.6431 0.6194; 0.6256 0.6382 0.8759; 0.5676 0.9135 0.1801; 0.6581 0.8997 0.4259; 0.5758 0.9250 0.6810; 0.6821 0.9078 0.9287; 0.8817 0.1105 0.1312; 0.8675 0.1046 0.3768; 0.8880 0.1046 0.6248; 0.8623 0.1141 0.8726; 0.8199 0.3458 0.1759; 0.9316 0.3415 0.4226; 0.8201 0.3445 0.6700; 0.9362 0.3382 0.9312; 0.8833 0.6048 0.1241; 0.8600 0.6035 0.3749; 0.8786 0.6081 0.6246; 0.8697 0.5965 0.8732; 0.8181 0.8411 0.1714; 0.9229 0.8463 0.4224; 0.8192 0.8434 0.6730; 0.9255 0.8318 0.9169"}}, "notes_on_the_results": {"doubts": ["The cell that is listed as the monoclinic phase is strongly distorted, and lies 27% of the way to the polar phase.", "The cell that is listed as tetragonal is so only on average. It has distorted with the cell's own period, and only 57% of the Hf and Zr that could have eight bonds keep them. An undistorted tetragonal phase would lie higher."]}, "run_times": ["one phase's search with PET-MAD, and its r²SCAN+rVV10 relaxations in our DFT code, 5 runs (94 atoms): 1,066 to 3,399 s each on 4 vCPUs (AMD EPYC).", "one phase's search with PET-MAD, and its r²SCAN+rVV10 relaxations in our DFT code, 5 runs (94 atoms): 1,930 to 8,767 s each on 8 vCPUs (AMD EPYC).", "tighter r²SCAN+rVV10 relaxations of the phases in our DFT code, 6 runs (94 atoms): 49 to 347 s each on 8 vCPUs (AMD EPYC, AMD EPYC 9755, Intel Xeon).", "one phase's r²SCAN+rVV10 relaxations in our DFT code as a clamped film, with starts and steps from PET-MAD, 6 runs (94 atoms): 136 to 506 s each on 8 vCPUs (AMD EPYC, AMD EPYC 9755, Intel Xeon).", "r²SCAN+rVV10 single points in our DFT code, with a search for lower electronic states and Bader charges (94 atoms): 2,032 s on 8 vCPUs (Intel Xeon).", "the phases, bands and saddle relaxed again in r²SCAN, in our DFT code, with steps from PET-MAD, 2 runs (94 atoms): 385 to 2,248 s each on 8 vCPUs (AMD EPYC, AMD EPYC 9755).", "tighter r²SCAN relaxations of the phases in our DFT code, 2 runs (94 atoms): 77 to 288 s each on 8 vCPUs (AMD EPYC 9755, Intel Xeon).", "r²SCAN single points in our DFT code, with a search for lower electronic states (94 atoms): 653 s on 8 vCPUs (AMD EPYC).", "the phases, bands and saddle relaxed again in PBEsol, in our DFT code, with steps from PET-MAD, 2 runs (94 atoms): 340 to 1,729 s each on 8 vCPUs (AMD EPYC, AMD EPYC 9755).", "tighter PBEsol relaxations of the phases in our DFT code, 2 runs (94 atoms): 58 to 274 s each on 8 vCPUs (AMD EPYC 9755, Intel Xeon).", "PBEsol single points in our DFT code, with a search for lower electronic states (94 atoms): 184 s on 8 vCPUs (AMD EPYC).", "the phases, bands and saddle relaxed again in LDA, in our DFT code, with steps from PET-MAD, 2 runs (94 atoms): 407 to 1,544 s each on 8 vCPUs (AMD EPYC, AMD EPYC 9755).", "tighter LDA relaxations of the phases in our DFT code, 2 runs (94 atoms): 50 to 236 s each on 8 vCPUs (AMD EPYC 9755, Intel Xeon).", "LDA single points in our DFT code, with a search for lower electronic states (94 atoms): 151 s on 8 vCPUs (AMD EPYC).", "HSE06 single points in our DFT code, with a search for lower electronic states, 3 runs (94 atoms): 14 to 80 s each on one H100."]}